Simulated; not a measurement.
{"formula": "AgAuTeS3", "space_group": "P2_1/m", "property": "lattice thermal conductivity", "of": {"temperature_K": 600}, "method": {"name": "the phonons' Boltzmann equation with three-phonon, four-phonon and isotope scattering but none by electrons, and wave-like tunnelling between branches, on forces from r²SCAN", "program": "The DFT code, phono3py 4.13 and FourPhonon 1.3, with our own scripts for the force constants", "known_error": "In our tests near 300 K, some in PBEsol, crystals that were too anharmonic for this method or had imaginary modes came out at 0.3 to 4 times the measured value."}, "notes": ["Ag and Au are ordered here on sites with like surroundings, over which a real sample may mix them at random. The conductivity is the ordered model's. Scattering by disorder is left out, so the disordered alloy's may be several times lower, above all where it mixes unlike masses.", "In r²SCAN the crystal has no gap, or one of under 0.1 eV. Heat that electrons carry, which is most of a good metal's, is left out, and so is their scattering of phonons. In our test, InAs, InSb and black phosphorus, whose calculated gaps are under 0.1 eV, came within 13% of their measured conductivities. Cu, TiC and θ-TaN came within 15% of the lattice's part in published calculations that have that scattering, but W was 4 times as high. Al was about 2 to 3.5 times as high as published even without it. TiN, HfN, TaC and NbC, which were checked for their high values, were 4 to 9 times as high as published lattice parts.", "An element's sites are numbered in the order in which the structure lists them.", "The supercells' electrons are smeared by 0.2 eV, which weakens any anomaly that comes from the Fermi surface.", "Wavevectors q are in the reciprocal axes of the conventional cell.", "The values leave out spin–orbit coupling.", "The remaining notes are on the crystal's structure and ground state.", "The ground state's two gaps alone don't show whether spin–orbit coupling has inverted the bands.", "r²SCAN puts Cu's and Ag's filled d levels too high, so such a compound's gap is typically 0.6 to 1.1 eV too narrow, and can close."], "caution": "Some of these results are doubtful; see the notes after them.", "values": {"conductivity_W_per_m_K": null}, "structure": {"cell": {"a": 4.466, "b": 7.578, "c": 8.287, "beta": 91.45}, "sites": [["Ag", "2e", 0.4898, 0.25, 0.6587], ["Au", "2a", 0, 0, 0], ["Te", "2e", 0.4426, 0.25, 0.3301], ["S", "2e", 0.2968, 0.25, 0.9411], ["S", "4f", 0.0979, 0.0067, 0.2849]], "relaxed_in": "r²SCAN", "starting_structure": "a calculated one, made by putting other elements into a structure from the Materials Project or the Crystallography Open Database and relaxing it with the learned potential PET-OMat"}, "ground_state": {"method": "r²SCAN", "program": "dft", "energy_above_hull_meV_per_atom": 18, "magnetic_order": "none"}, "notes_on_the_results": {"notes": ["The conductivity isn't settled, since at 600 K the calculated widths of its phonons are on average 8.9% of their frequencies, and we trust this perturbation theory only up to 8%. Without four-phonon scattering, whose calculated rates are unsure once they are so high, the mean width would be 5.0%. The fitted force constants give no imaginary phonon.", "The solution itself came to 0.94 W/(m K), as a mean over directions. That and the figures below may be far off, and count as no values. In our tests, crystals that were too anharmonic mostly came out at 0.4 to 0.9 times their measured conductivities, but CuI at 4 times. The force constants were fitted to the forces in 118 randomly displaced supercells, without the long-range forces of Born charges, which need a gap.", "By direction, the solution came to 0.57 W/(m K) along a, 1.12 along b and 1.11 along c, and its principal values are 0.47, 1.12 and 1.22. The lowest lies 21° from a.", "The heat capacity is 1.74 MJ/(m³ K). In displacements as large as classical thermal motion's, the cubic forces are 27% of the harmonic ones. The strongest bonds set that figure, which says little of a loosely held atom. Over all the modes, most of which carry little heat, the phonons' widths are on average 8.9% of their frequencies, and would be 5.0% without four-phonon scattering. Four-phonon collisions make 27% of the scattering of those that carry the heat.", "Half of the heat is carried by phonons below 24 cm⁻¹, and nine tenths below 78, in a spectrum that reaches 341 and whose widest gap runs from 235 to 260. Half is carried by free paths of over 25 nm, in modes that hold 0.48% of the heat capacity. Half is carried by phonons that are faster than 1.5 km/s, and half by those that live longer than 12 ps. These medians follow whichever modes still carry the heat, so more scattering can raise them. Those figures are of the mean over directions. In the worst one, half of the heat is carried by modes that hold 0.21% of the heat capacity, and the carriers' velocities have a median component that way of 1.0 km/s, and their lifetimes a median of 15 ps. In the best, those are 0.20%, 1.4 km/s and 13 ps.", "By frequency, in steps of 20 cm⁻¹ from zero, the shares of the heat are 40, 40, 5, 6, 3 and 1%, with 4% above 120. By branch, counted from the lowest at each wavevector, the first 6 carry 31, 29, 22, 1, 0 and 0%, and the other 30 together 16%.", "These are the 8 modes with the largest shares of the heat on this mesh of 637 wavevectors, each with its number of equivalent wavevectors, its frequency, speed and lifetime, and their joint share: branch 2 at q = (0, 0, 1/7), ×2, 10 cm⁻¹, 1.8 km/s, 140 ps, 4.9%; branch 3 at q = (1/13, 0, 0), ×2, 13 cm⁻¹, 2.4 km/s, 66 ps, 3.9%; branch 2 at q = (1/13, 1/7, 0), ×4, 13 cm⁻¹, 1.6 km/s, 52 ps, 2.5%; branch 3 at q = (0, 1/7, 0), ×2, 20 cm⁻¹, 3.0 km/s, 22 ps, 2.3%; branch 1 at q = (1/13, 0, 0), ×2, 8 cm⁻¹, 1.5 km/s, 94 ps, 2.3%; branch 1 at q = (0, 0, 1/7), ×2, 8 cm⁻¹, 1.4 km/s, 94 ps, 2.0%; branch 3 at q = (0, 0, 1/7), ×2, 23 cm⁻¹, 3.9 km/s, 13 ps, 2.0%; branch 2 at q = (0, 1/7, 1/7), ×4, 17 cm⁻¹, 1.9 km/s, 29 ps, 2.0%. The modes nearest Γ also stand for the longer waves that the mesh misses, so their shares, and those of the lowest frequencies, depend on the mesh. The four-phonon rates are sampled at random, so the lifetime and share of a mode that is scattered mostly that way can be far off.", "It would be 43% higher without four-phonon scattering, the same with one isotope of each element, and the same by relaxation times. Tunnelling between modes gives 16% of it, or 0.15 W/(m K), which is left out of the shares of the heat above. Our own correction for the longest sound waves, which phono3py's mesh samples poorly, gives 14% of the conductivity. In grains of 100 nm, whose walls scatter every phonon, it is 0.72 W/(m K), or 77% as much. That includes 0.15 W/(m K) of tunnelling, which was calculated again with the walls' scattering added to the modes' widths. Of the heat in those grains, tunnelling aside, half is carried below 29 cm⁻¹ and nine tenths below 90, and the lowest three branches carry 75%. With tunnelling, the conductivity within such a grain is 0.40 W/(m K) along a, 0.92 along b and 0.84 along c. Tunnelling isn't calculated again for the mean values without four-phonon scattering and with one isotope of each element, but is held at 0.15 W/(m K).", "By the fitted force constants, the lowest optical mode at Γ is 42 cm⁻¹, with 62% of its kinetic energy on Ag and 29% on Te; and the lowest mode of the waves that double the cell, at q = (0, 0, 1/2), is 24 cm⁻¹, moving the atoms mostly along a, with 43% of its kinetic energy on Au, 25% on Ag, 17% on S (10% on S2) and 14% on Te. Under 40 cm⁻¹ the fit can be off by tens of cm⁻¹, and can hide a weak instability. A mode can be low because its atoms are heavy, so these shares needn't show which atom is held most loosely.", "At 600 K its phonons are strongly damped. Heat then also shifts their frequencies, which is left out, and can change the value by a third or more.", "A separate calculation of its harmonic spectrum, by frozen waves, found no imaginary mode at its own wavevectors."]}, "run_times": {"this_property": ["Drawing of randomly displaced supercells: 1 s on 4 vCPUs (Intel Xeon).", "r²SCAN single point, 122 runs: from 11 s (36 atoms, 3×3×3 k-mesh) to 56 s (60 atoms, 3×3×3 k-mesh) on 16 vCPUs, summing to 58 min.", "phono3py and FourPhonon, phonon Boltzmann transport with three-phonon scattering and randomly sampled four-phonon processes, after a fit of force constants to given forces (12 atoms, 637 three-phonon q-points): 5.1 min on 16 vCPUs (AMD EPYC).", "Together these used 17 vCPU-hours."]}}